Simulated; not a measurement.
{"formula": "OsTc2O8", "space_group": "P-3m1", "property": "effective masses", "method": {"name": "r²SCAN+rVV10 without spin–orbit coupling or phonons, as the bare bands' conductivity masses, averaged over each edge's carriers at 300 K", "program": "The DFT code and BoltzTraP2 26.3.1", "known_error": "We have no test on the edges of a gap that may lie between d levels, whose masses depend strongly on the functional."}, "notes": ["A carrier's mass is the harmonic mean over directions.", "The distance to the next band is the least at one k-point, among the states within 0.1 eV of the edge.", "Spin–orbit coupling on its heavy atoms can change the masses markedly."], "caution": "The crystal's structure or ground state is in some doubt; see the notes after the results.", "structure": {"cell": {"a": 5.671, "c": 5.562}, "sites": [["Os", "1a", 0, 0, 0], ["Tc", "2d", "1/3", "2/3", 0.299], ["O", "2d", "1/3", "2/3", 0.6053], ["O", "6i", 0.1639, 0.8361, 0.1976]], "relaxed_in": "r²SCAN+rVV10", "starting_structure": "a calculated one from the Alexandria database"}, "values": {"electron_mass_mₑ": 0.87, "electron_masses_by_direction_mₑ": {"in the ab plane": 0.63, "along c": 4.1}, "electron_density_of_states_mass_mₑ": 5.8, "effective_density_of_conduction_states_at_300_K_per_cm3": 3.5e+20, "conduction_bottom_at": "L", "distance_to_the_next_conduction_band_eV": 0.14, "hole_mass_mₑ": 0.57, "hole_masses_by_direction_mₑ": {"in the ab plane": 0.4, "along c": 3.4}, "hole_density_of_states_mass_mₑ": 1.8, "effective_density_of_valence_states_at_300_K_per_cm3": 5.8e+19, "valence_top_at": "L", "distance_to_the_next_valence_band_eV": 0.39}, "ground_state": {"method": "r²SCAN+rVV10", "program": "dft", "energy_above_hull_meV_per_atom": 92, "magnetic_order": "none"}, "notes_on_the_results": {"notes": ["The remaining notes are on the crystal's structure and ground state.", "In r²SCAN+rVV10, a gap as narrow as this crystal's is often half the real one, or less."]}, "run_times": {"this_property": ["r²SCAN+rVV10 single point with band energies (11 atoms, 180 k-points, bands at 62 k-points): 13 s on 4 vCPUs (Intel Xeon).", "r²SCAN+rVV10 single point with band energies, 5 runs (11 atoms, 180 k-points): from 5 s (bands at 96 k-points) to 41 s (bands at 320 k-points) on 16 vCPUs, summing to 77 s.", "BoltzTraP2, band interpolation and Boltzmann transport (11 atoms, 5 bands, 657 irreducible k-points): 39 s on 4 vCPUs (AMD EPYC).", "Together these used 24 vCPU-minutes."]}}